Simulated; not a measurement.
{"formula": "Ti2Zn", "space_group": "I4/mmm", "property": "surface energy and work function", "of": {"face": "(1 0 1)", "termination": "half a plane of Zn, with Ti at 0.98 Å beneath it as cut"}, "method": {"name": "r²SCAN on a slab", "program": "dft", "known_error": "In our r²SCAN tests, work functions were 0.2 eV too low on average and up to 0.7 (37 faces of 16 crystals), and five elements' mean surface energies within 21% of measurement; compounds' are untested."}, "notes": ["The surface stress is rough: in our test on one face of a metal, it went from 0.8 to 1.9 N/m with the mesh and the thickness.", "The cut leaves half of one plane on each side, and a face that ends in a whole plane can have very different values.", "The cut breaks 24.1 Ti–Ti (2.81 to 3.02 Å), 24.1 Ti–Zn (2.75 Å) and 6.0 Zn–Zn (3.02 Å) bonds per nm², for the two new faces together.", "The slab is bare and stoichiometric. A learned potential (PET-OMat) chose its cut and starting positions, from which r²SCAN relaxed it. A reconstruction may have been missed, and no other thickness was tried."], "values": {"surface_energy_J_per_m2": 2.17, "work_function_eV": 3.96, "tensile_surface_stress_averaged_over_directions_N_per_m": 2.3, "outer_atoms_move_out_from_slab_middle_A": {"Zn": -0.03}}, "structure": {"cell": {"a": 3.023, "c": 10.554}, "sites": [["Ti", "4e", 0, 0, 0.3364], ["Zn", "2a", 0, 0, 0]], "relaxed_in": "r²SCAN", "starting_structure": "a calculated one from the Materials Project", "slab": {"atoms": 36, "thickness_A": 17.4, "surface_cell": {"a": 3.02, "b": 10.98, "gamma": 90.0}}}, "ground_state": {"method": "r²SCAN", "program": "dft", "energy_above_hull_meV_per_atom": 0, "magnetic_order": "none"}, "notes_on_the_results": {"notes": ["Another cut of this face gives 2.1 J/m²."]}, "run_times": {"this_property": ["The learned potential PET-OMat, first guess at the structure, which DFT may not use (3 atoms): 7 s on 4 vCPUs (AMD EPYC).", "The learned potential PET-OMat, screening and relaxations of candidate slabs, 3 runs (at most 112 atoms): from 32 s (1 face) to 93 s (13 faces) on 16 vCPUs (AMD EPYC), summing to 2.9 min.", "r²SCAN relaxation in a fixed cell (9 atoms, 144 k-points, cell with vacuum, 4 steps): 21 s on 4 vCPUs (AMD EPYC).", "r²SCAN relaxation in a fixed cell, 3 runs (cell with vacuum): from 29 s (18 atoms, 84 k-points, 4 steps) to 59 s (36 atoms, 48 k-points, 5 steps) on 16 vCPUs (AMD EPYC), summing to 2.0 min.", "r²SCAN single point, 5 runs: from 23 s (9 atoms, 324 k-points, cell with vacuum) to 58 s (3 atoms, 4,140 k-points) on 4 vCPUs (AMD EPYC), summing to 3.2 min.", "r²SCAN single point, 3 runs (cell with vacuum): from 36 s (18 atoms, 180 k-points) to 52 s (36 atoms, 90 k-points) on 16 vCPUs (AMD EPYC), summing to 2.2 min.", "Together these used 2.1 vCPU-hours.", "These runs were for 4 cuts of its faces together."]}}